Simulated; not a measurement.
{"formula": "Sb2Se3", "space_group": "Pnma", "property": "orbital make-up of the electronic states", "method": {"name": "r²SCAN+rVV10, with Löwdin's projections of the states", "program": "our DFT code", "known_error": "In our tests on 61 crystals, our DFT code and VASP agreed within 0.05 eV on a centre and 1 point on a share nine times in ten, but another choice of orbitals often changes a share by 10 to 60% of itself, and typically moves a centre by 0.1 eV, or by 0.3 for an early metal's d and 0.7 for a metal's p."}, "notes": ["Our DFT code projects the states on free atoms' orbitals, made orthogonal by Löwdin's method, and our own script averages over energy, so counts and shares are approximate.", "A shell's centre is the mean energy of the middle 80% of its filled states, over all its element's atoms, and its marks are the means around their 10% and 90% points. Its count includes its share of the bonds, so a formally empty shell has one too.", "Energies are from the valence-band top, and states are counted down to −17 eV. A shell may have gaps between its marks, so its centre is a mean and needn't be a level. Weight in a distant band can pull a mark far out, and the centre too.", "The shares of the highest filled and the lowest empty state are means over any states that are degenerate with them. Those within 0.3 eV can differ, since a flatter band nearby can outweigh that state.", "The rest of the states lies in shells that aren't named, such as most elements' outer s, or in no orbital, as between the atoms.", "These states are calculated without spin–orbit coupling, which would split Sb 5p and Se 4p.", "The remaining notes are on the crystal's structure and ground state.", "A crystal with this formula and space group has been made, but this one began from another, predicted structure, and needn't have the same arrangement of atoms.", "Without spin–orbit coupling, a narrow gap in r²SCAN+rVV10 of a compound of Sb, Te, Hg or Tl can be too wide as well as too narrow."], "caution": "The crystal's structure or ground state is in some doubt; see the notes after the results.", "structure": {"cell": {"a": 12.557, "b": 3.818, "c": 12.446}, "sites": [["Sb", "4c", 0.0339, 0.25, 0.2383], ["Sb", "4c", 0.2453, 0.25, 0.442], ["Se", "4c", 0.1109, 0.25, 0.961], ["Se", "4c", 0.2403, 0.25, 0.2336], ["Se", "4c", 0.485, 0.25, 0.8837]], "relaxed_in": "r²SCAN+rVV10", "starting_structure": "a calculated one from the Alexandria database"}, "values": {"filled_shells": {"Sb 5s": {"electrons_per_atom": 1.8, "centre_eV": -8.71, "lower_mark_eV": -13.5, "upper_mark_eV": -2.2}, "Sb 5p": {"electrons_per_atom": 2.6, "centre_eV": null, "lower_mark_eV": null, "upper_mark_eV": -1.5}, "Se 4p": {"electrons_per_atom": 4.4, "centre_eV": -2.58, "lower_mark_eV": -5.9, "upper_mark_eV": -0.7}}, "shares_within_0.3_eV_of_the_valence_band_top_percent": {"Se 4p": 88, "Sb 5p": 6, "Sb 5s": 4, "the rest": 2}, "shares_within_0.3_eV_of_the_conduction_band_bottom_percent": {"Sb 5p": 54, "Se 4p": 20, "Sb 5s": 6, "the rest": 19}, "shares_of_the_highest_filled_state_percent": {"Se 4p": 68, "Sb 5p": 16, "Sb 5s": 13, "the rest": 3}, "shares_of_the_lowest_empty_state_percent": {"Sb 5p": 58, "Se 4p": 15, "Sb 5s": 6, "the rest": 21}}, "ground_state": {"method": "r²SCAN+rVV10", "program": "our DFT code", "energy_above_hull_meV_per_atom": 67, "magnetic_order": "none"}, "notes_on_the_results": {"notes": ["Part of Sb 5p lies far down, among the s bands, which pull its lower mark down to −10.7 eV, and can pull its centre too, which comes out at −3.87 eV, so neither is given as a value.", "The remaining notes are on the crystal's structure and ground state.", "The crystal lies 67 meV per atom above another structure of this formula, a measured one (COD 1537807) in space group Pnma too but with its atoms arranged differently."]}, "run_times": {"this_property": ["Our DFT code, r²SCAN+rVV10 single point with density of states (20 atoms, 72 k-points, 375-point k-mesh for the density of states): 81 s on 16 vCPUs (AMD EPYC)."]}}